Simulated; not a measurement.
{"formula": "CsSrAsS4", "space_group": "P2_1/m", "property": "band gap", "method": {"name": "HSE06, without phonons or spin–orbit coupling, but for the values that name the coupling", "program": "dft", "known_error": "In our tests on 150 semiconductors to which it gave 1 to 4 eV, HSE06 missed the measured gap by 0.3 eV on average, and was up to about 1 eV too narrow in ionic ones."}, "notes": ["Coordinates of k are in the reciprocal axes of the conventional cell."], "values": {"band_gap_eV": 3.17, "gap_type": "direct", "valence_top_at": "zone-boundary point k = (0.5, 0, 0)", "conduction_bottom_at": "zone-boundary point k = (0.5, 0, 0)", "least_direct_gap_eV": 3.17, "band_gap_with_spin_orbit_eV": 3.17}, "structure": {"cell": {"a": 6.689, "b": 6.866, "c": 9.415, "beta": 108.91}, "sites": [["Cs", "2e", 0.2138, 0.25, 0.4286], ["Sr", "2e", 0.2679, 0.25, 0.9546], ["As", "2e", 0.6951, 0.25, 0.816], ["S", "2e", 0.8814, 0.25, 0.0529], ["S", "2e", 0.8909, 0.25, 0.6736], ["S", "4f", 0.5115, 0.4981, 0.2242]], "relaxed_in": "r²SCAN+rVV10", "starting_structure": "a calculated one from the Alexandria database"}, "ground_state": {"method": "r²SCAN+rVV10", "program": "dft", "energy_above_hull_meV_per_atom": 0, "band_gap_eV": 2.38, "magnetic_order": "none"}, "notes_on_the_results": {"notes": ["Spin–orbit coupling doesn't change the gap in r²SCAN on this structure, and so is taken not to change HSE06's."]}, "run_times": {"this_property": ["HSE06 single point with band energies (14 atoms, 24 k-points, bands at 4 k-points): 15 s on 16 vCPUs (AMD EPYC).", "r²SCAN single point, 2 runs (14 atoms): 11 s (24 k-points) and 21 s (96 k-points) on 4 vCPUs.", "r²SCAN single point with band energies, 2 runs (14 atoms, 24 k-points): 9 s (bands at 36 k-points) and 10 s (bands at 85 k-points) on 16 vCPUs (AMD EPYC).", "r²SCAN+SOC single point with band energies (14 atoms, 24 k-points, with a search for the band edges over many further k-points): 13 s on 16 vCPUs (AMD EPYC).", "Together these used 15 vCPU-minutes.", "Of these, the runs added for a study of the band edges with spin–orbit coupling (methods run: r²SCAN, r²SCAN+SOC) used 11 vCPU-minutes.", "A calculation may also rest on runs that weren't added for it."]}}